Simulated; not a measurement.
{"subject": "Segregation of Al in place of Mo to the (112)[1-10] symmetric tilt boundary of MoSi2 (C11b)", "series": ["Guests in place of Mo at the (112)[1-10] symmetric tilt boundary of MoSi2 (C11b), in which the guest changes", "Al in place of Mo at the grain boundaries of MoSi2 (C11b), in which the boundary changes"], "method": "Plane-wave PAW r²SCAN, at a cutoff of 450 eV, with no spin–orbit coupling, zero-point energy or entropy. The periodic cell has 168 sites and one guest for every 0.82 nm² of the boundary, 9.1 Å from its images. Its size is fixed, and its second boundary, whose atoms are held, is 14.1 Å away. The learned potential PET-MAD proposed forms at the boundary from 24 starts. r²SCAN relaxed 2 of those forms, mostly the likeliest to be lowest. The perfect crystal, in a cell of 81 sites, was searched likewise. Throughout, the perfect crystal included, the guest replaces one Mo atom. It may prefer another sort of site, which isn't compared here. A guest beside a vacancy wasn't tried, and a large one may lie lower there. Relaxations ran to 0.015 eV/Å, looser than the program's default, on 5 k-points with a Gaussian smearing of 0.25 eV. Each energy is a single point on 24 k-points, at a smearing of 0.15 eV, with a search for lower electronic states, extrapolated to no smearing. In those the program solves a few k-points and interpolates to the rest, which isn't its default, and the search's trials take a coarser mesh. The other cells' meshes are about as dense. The other methods are such single points on r²SCAN's lowest structures, scaled to their own volume of MoSi2: PBEsol (300 eV, lengths × 0.9978) and RPBE (300 eV, lengths × 1.0101). Neighbours are an element's atoms up to 1.25 times as far as its nearest. A Bader charge is left out where the program warned that the basins are ill-defined. A segregation energy is a form's energy less that of the guest's lowest form in the perfect crystal, so a negative one means that the boundary binds it. The perfect crystal's lowest form was also relaxed in r²SCAN in a cell of 432 sites. That changes its lowest energy by -0.36 eV in r²SCAN, -0.29 eV in PBEsol and -0.29 eV in RPBE, and the segregation energies count from there. Whether the guest would dissolve or precipitate isn't tested.", "known_errors": "In our tests on 6 cases in conducting compounds, twice the area moved the lowest segregation energy by 0.03 eV on average (3% of the mean size, and at most 0.05 eV), and the change in the work of separation by 0.02 eV on average (2% of the mean size, and at most 0.03 eV). Harder searches on other potentials found a form over 0.05 eV lower, in the bulk or at the boundary, in 1 of 20 random cases, and on the faces in 1 of 20. The wider cells were of NiAl, RuAl and TiN, the searches were in those, ZrN and TaN, and neither had a silicide or an antisite. In MoSi2 and WSi2 a defect's energy can converge slowly with the cell's size. So a weak binding's sign may differ at a lower coverage. ", "lab_check": "Too few measurements could be compared to pass or fail our segregation energies in conducting compounds. Against the only one, a loosely measured free energy in NiAl, r²SCAN bound the guest too strongly, by 438% of the measured size.", "clean_boundary": {"method": "r²SCAN", "crystal": "C11b", "disorientation_deg": 60.05, "energy_J_m2": 1.623, "excess_volume_A": 0.39, "work_of_separation_J_m2": 3.45, "roomiest_hole_radius_A": 2.3, "roomiest_hole_radius_in_the_bulk_A": 1.73, "repeat_in_coincidence_cells": 1, "found_by": "A search of 1,605 trials on interatomic potentials, ranked by the learned PET-MAD, varied the grains' slide, the boundary's number of atoms and its repeat, at the crystal's composition. r²SCAN relaxed the lowest candidates, and this is the lowest of those that ended soundly, or the simplest that ties with it."}, "in_the_perfect_crystal": [{"form": "in place of Mo", "r²SCAN": {"site_without_the_guest": {"neighbours": "10 Si at a mean 2.60 Å and 4 Mo at a mean 3.20 Å", "Voronoi_volume_A3": 13.3}, "guest_to_neighbours_A": {"Si": [2.63, 2.63, 2.67, 2.67, 2.67, 2.67, 2.67, 2.67, 2.67, 2.67], "Mo": [3.2, 3.2, 3.2, 3.2]}, "guest_Voronoi_volume_A3": 14.1, "largest_move_of_the_host_A": 0.07, "guest_Bader_charge_e": 2.08}}], "at_the_boundary": [{"form": "in place of Mo, on the plane (the roomiest site)", "such_places_per_nm2": 4.89, "r²SCAN": {"site_without_the_guest": {"neighbours": "10 Si at a mean 2.69 Å and 4 Mo at a mean 3.37 Å", "Voronoi_volume_A3": 15.6}, "guest_to_neighbours_A": {"Si": [2.6, 2.6, 2.71, 2.71, 2.76, 2.76, 2.76, 2.76, 2.82, 2.82], "Mo": [3.41, 3.41, 3.41, 3.41]}, "guest_Voronoi_volume_A3": 16.3, "largest_move_of_the_host_A": 0.08, "segregation_energy_eV": -1.16}}, {"form": "off its site, 0.5 Å from the plane, with one Mo site (the tightest) left empty 1.7 Å away", "such_places_per_nm2": 9.78, "r²SCAN": {"site_without_the_guest": {"neighbours": "9 Si at a mean 2.59 Å and 4 Mo at a mean 3.27 Å", "Voronoi_volume_A3": 14.5}, "guest_off_that_site_A": 1.72, "guest_to_neighbours_A": {"Si": [2.4, 2.46, 2.67, 2.67, 2.73, 2.82], "Mo": [2.64, 2.66, 2.66]}, "guest_Voronoi_volume_A3": 15.3, "largest_move_of_the_host_A": 0.11, "guest_Bader_charge_e": 1.91, "segregation_energy_eV": -0.43}}], "lowest_form": {"segregation_energy_eV": {"r²SCAN": -1.16, "PBEsol": -1.16, "RPBE": -1.13}, "agreement": "The methods agree on the sign. In r²SCAN, PBEsol and RPBE the boundary binds the guest. They span 0.03 eV, or 3% of the largest."}, "cohesion": {"method": "The cell is parted at the weakest cut that was found for the clean boundary (others may be as weak) by 13 Å of vacuum, with a dipole correction, and relaxed. The change in the work of separation is the guest's energy on the faces less that in its lowest form at the boundary (Rice and Wang's measure), so a positive one strengthens it and a negative one embrittles it. This is ideal brittle parting, with no plasticity, and it matters only as far as the guest gathers there. r²SCAN relaxed 1 of the potential's forms on the faces.", "lab_check": "Too few measurements could be compared to pass or fail our changes to cohesion in conducting compounds. r²SCAN had the right sign for 0 of 2 guests that mechanical tests find to strengthen NiAl's boundaries, or for 2 of 2 with the guest left where the cut finds it. No other compound was checked.", "with_the_guest_in_its_lowest_form_on_or_just_under_either_face": {"form": "in place of Mo, 0.8 Å beneath the outermost plane of a face that ends in Si, though open to the vacuum", "r²SCAN": {"site_without_the_guest": {"neighbours": "7 Si at a mean 2.55 Å and 2 Mo at a mean 3.15 Å"}, "guest_to_neighbours_A": {"Si": [2.5, 2.5, 2.59, 2.63, 2.7, 2.7, 2.74], "Mo": [3.13, 3.13]}, "largest_move_of_the_host_A": 0.21, "guest_Bader_charge_e": 1.84, "change_in_work_function_eV": -0.04, "segregation_energy_eV": -3.17}, "change_in_work_of_separation_eV_per_guest": {"r²SCAN": -2.01, "PBEsol": -1.91, "RPBE": -1.76}, "at_this_coverage": {"r²SCAN": {"J_m2": -0.39, "percent_of_the_clean_work": -11.4}}, "agreement": "The methods agree on the sign. In r²SCAN, PBEsol and RPBE it lowers the work of separation of the boundary. They span 0.25 eV, or 12% of the largest."}, "with_the_guest_left_where_that_cut_finds_it": "the same form"}, "structure": {"about": "The lowest form at the boundary, relaxed in r²SCAN, in Å, from the guest outwards. The boundary is normal to z.", "cell": [[9.056, 0.0, 0.0], [4.528, 9.035, 0.0], [0.0, 0.0, 28.2]], "atoms": "Al 0.00 0.00 0.00; Si 0.00 -2.20 1.38; Si 0.00 -2.20 -1.38; Si 0.00 2.32 1.41; Si 0.00 2.32 -1.41; Si -2.31 1.02 -1.11; Si -2.31 1.03 1.11; Si 2.31 1.02 1.11; Si 2.31 1.02 -1.11; Si 0.00 -0.04 2.82; Si 0.00 -0.04 -2.82; Mo -2.28 -1.17 2.25; Mo -2.28 -1.17 -2.25; Mo 2.28 -1.17 2.25; Mo 2.28 -1.17 -2.25; Si -2.26 -3.48 1.13; Si -2.26 -3.48 -1.13; Si 2.26 -3.48 1.13; Si 2.26 -3.48 -1.13; Si -2.27 1.09 3.56; Si -2.27 1.09 -3.56; Si 2.28 1.09 3.56; Si 2.28 1.09 -3.56; Mo 0.00 -4.51 0.00; Mo 0.00 4.51 0.00; Mo -4.52 -0.03 0.00; Mo -2.26 3.35 -2.22; Mo -2.26 3.35 2.22; Mo 2.27 3.35 2.22; Mo 2.27 3.35 -2.22; Mo 0.00 2.22 4.12; Mo 0.00 2.22 -4.12; Mo 0.00 -2.30 4.11; Mo 0.00 -2.30 -4.11; Si -4.53 -2.22 1.35; Si -4.53 -2.22 -1.35; Si 4.53 2.30 1.35; Si 4.53 2.30 -1.35; Si 0.00 4.49 -2.74; Si 0.00 4.49 2.74; Si -4.53 -0.02 -2.75; Si -4.53 -0.02 2.75; Si -2.26 -1.17 4.77; Si -2.26 -1.17 -4.77; Si 2.27 -1.17 4.77; Si 2.27 -1.17 -4.77; Si 0.00 -0.02 5.43; Si 0.00 -0.02 -5.43; Si -2.26 -3.43 3.56; Si -2.26 -3.43 -3.56; Si 2.27 -3.43 3.56; Si 2.27 -3.43 -3.56; Si -2.26 3.35 4.76; Si -2.26 3.35 -4.76; Si 2.27 3.35 4.76; Si 2.27 3.35 -4.76; Mo 4.53 2.23 4.11; Mo 4.53 2.23 -4.11; Mo -4.53 -2.29 -4.11; Mo -4.53 -2.29 4.11; Mo -2.26 1.10 6.11; Mo -2.26 1.10 -6.11; Mo 2.27 1.10 6.11; Mo 2.27 1.10 -6.11; Si 4.53 4.48 2.75; Si 4.53 4.48 -2.75; Si 0.00 4.50 5.42; Si 0.00 4.50 -5.42; Si -4.53 -0.02 5.42; Si -4.53 -0.02 -5.42; Si 0.00 2.22 6.72; Si 0.00 2.22 -6.72; Si 0.00 -2.30 6.72; Si 0.00 -2.30 -6.72; Mo -2.26 -3.42 6.10; Mo -2.26 -3.42 -6.10; Mo 2.27 -3.42 6.10; Mo 2.27 -3.42 -6.10; Si -2.26 -1.15 7.41; Si -2.26 -1.15 -7.41; Si 2.27 -1.15 7.41; Si 2.27 -1.15 -7.41; Mo 0.00 -0.03 8.02; Mo 0.00 -0.03 -8.03; Si 4.53 4.50 5.42; Si 4.53 4.50 -5.42; Si 4.53 2.22 6.72; Si 4.53 2.22 -6.72; Si -4.53 -2.30 6.71; Si -4.53 -2.30 -6.71; Si -2.26 3.37 7.41; Si -2.26 3.37 -7.41; Si 2.27 3.37 7.41; Si 2.27 3.37 -7.41; Si -2.26 1.09 8.70; Si -2.26 1.09 -8.70; Si 2.27 1.09 8.70; Si 2.27 1.09 -8.70; Mo 0.00 4.49 8.02; Mo 0.00 4.49 -8.02; Mo -4.53 -0.03 8.02; Mo -4.53 -0.03 -8.02; Si -2.26 -3.43 8.70; Si -2.26 -3.43 -8.70; Si 2.27 -3.43 8.70; Si 2.27 -3.43 -8.70; Si 0.00 2.24 9.37; Si 0.00 2.24 -9.37; Si 0.00 -2.28 9.37; Si 0.00 -2.28 -9.37; Mo 4.53 4.49 8.02; Mo 4.53 4.49 -8.02; Mo -2.26 -1.16 10.02; Mo -2.26 -1.16 -10.02; Mo 2.27 -1.16 10.02; Mo 2.27 -1.16 -10.02; Si 0.00 -0.03 10.55; Si 0.00 -0.03 -10.55; Si 4.53 2.24 9.36; Si 4.53 2.23 -9.36; Si -4.52 -2.28 9.36; Si -4.52 -2.28 -9.36; Mo -2.26 3.36 10.02; Mo -2.26 3.36 -10.02; Mo 2.27 3.36 10.02; Mo 2.27 3.36 -10.02; Si 0.00 4.49 10.55; Si 0.00 4.49 -10.55; Si -4.52 -0.03 10.55; Si -4.52 -0.03 -10.55; Si -2.26 1.09 11.36; Si -2.26 1.09 -11.36; Si 2.27 1.09 11.36; Si 2.27 1.09 -11.36; Si -2.26 -3.42 11.36; Si -2.26 -3.42 -11.36; Si 2.27 -3.42 11.36; Si 2.27 -3.42 -11.36; Mo 0.00 2.23 11.90; Mo 0.00 2.23 -11.91; Mo 0.00 -2.29 11.90; Mo 0.00 -2.29 -11.90; Si 4.53 4.49 10.55; Si 4.53 4.49 -10.55; Mo 4.53 2.23 11.90; Mo 4.53 2.23 -11.90; Mo -4.52 -2.29 11.90; Mo -4.52 -2.29 -11.90; Si 0.00 0.03 12.97; Si 0.00 0.03 -12.97; Si -2.26 -1.25 12.76; Si -2.26 -1.25 -12.76; Si 2.27 -1.25 12.76; Si 2.27 -1.25 -12.76; Si -2.26 3.27 12.76; Si -2.26 3.27 -12.76; Si 2.27 3.27 12.76; Si 2.27 3.27 -12.76; Si 0.00 -4.48 12.97; Si 0.00 -4.48 -12.97; Si 4.53 0.03 12.97; Si 4.53 0.03 -12.97; Mo -2.26 1.05 14.10; Mo 2.27 1.05 14.10; Si -4.52 -4.48 12.97; Si -4.52 -4.48 -12.97; Mo -2.26 -3.46 14.10; Mo 2.27 -3.46 14.10"}, "run_times": ["relaxations with the learned potential PET-MAD, which propose the guest's sites, 3 runs (81 to 168 atoms): 42 to 102 s each on 16 vCPUs (AMD EPYC, Intel Xeon).", "r²SCAN relaxation, 10 runs (81 to 168 atoms): 60 to 584 s each on 8 vCPUs (AMD EPYC).", "r²SCAN single point, with a search for lower electronic states, in the DFT code, 4 runs (81 atoms): 231 to 518 s each on 8 vCPUs (AMD EPYC, Intel Xeon).", "PBEsol stresses of the perfect crystal, for its lattice, in the DFT code (3 atoms): 20 s on 16 vCPUs (AMD EPYC).", "PBEsol single point, with a search for lower electronic states, in the DFT code, 4 runs (81 atoms): 78 to 136 s each on 8 vCPUs (AMD EPYC, Intel Xeon).", "RPBE stresses of the perfect crystal, for its lattice, in the DFT code (3 atoms): 19 s on 16 vCPUs (AMD EPYC).", "RPBE single point, with a search for lower electronic states, in the DFT code, 4 runs (81 atoms): 99 to 141 s each on 8 vCPUs (AMD EPYC).", "r²SCAN single point, with a search for lower electronic states, in the DFT code, 4 runs (168 atoms): 41 to 61 s each on one H200.", "PBEsol single point, with a search for lower electronic states, in the DFT code, 4 runs (168 atoms): 22 to 33 s each on one H200.", "RPBE single point, with a search for lower electronic states, in the DFT code, 3 runs (168 atoms): 24 to 34 s each on one H200.", "RPBE single point, with a search for lower electronic states, in the DFT code, 3 runs (168 to 432 atoms): 23 to 32 s each on one H100.", "r²SCAN single point, with a search for lower electronic states, in the DFT code, 3 runs (168 to 432 atoms): 58 to 109 s each on one H100.", "rev-vdW-DF2 stresses of the perfect crystal, for its lattice, in the DFT code (3 atoms): 36 s on 16 vCPUs (Intel Xeon).", "rev-vdW-DF2 single point, with a search for lower electronic states, in the DFT code, 2 runs (81 atoms): 112 to 273 s each on 8 vCPUs (AMD EPYC, Intel Xeon).", "r²SCAN relaxation (432 atoms): 21 s on one H100.", "PBEsol single point, with a search for lower electronic states, in the DFT code, 2 runs (432 atoms): 27 to 35 s each on one H100.", "rev-vdW-DF2 single point, with a search for lower electronic states, in the DFT code, 2 runs (432 atoms): 34 to 42 s each on one H100."]}